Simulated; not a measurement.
{"formula": "Na3Gd(BO3)2", "space_group": "P2_1/c", "property": "electric field gradients and quadrupole couplings", "method": {"name": "r²SCAN", "program": "dft", "known_error": "In our tests on 74 crystals, none a known magnet or with a U, 83 quadrupole couplings lay typically 10% from the measured ones, but small ones can be far off, and in four salts with nearly degenerate d orbitals Fe's Mössbauer splittings were mostly 1.6 to 3 times too large."}, "notes": ["The gradients are for atoms at rest. Vzz is the tensor's principal value of largest size. A coupling is the size of eQVzz/h, for the isotope's tabulated quadrupole moment Q (Stone, IAEA, INDC(NDS)-0833, 2021). A site's number counts its element's sites in the structure's order.", "Spin–orbit coupling is left out, which can move the gradients at and beside Gd. In our tests it moved some heavy elements' by next to nothing, and Bi's in Bi₂Se₃ by over half.", "The gradient at Gd is less sure than the known error says: in our tests on three metals, Gd's was 0.4 to 1.6 times the measured one.", "The gradients are those of the magnetic state, whose order, uneven filling of the orbitals or slight distortion can give a site a gradient or an asymmetry that the structure's symmetry forbids. Where it makes a site's atoms differ, the largest is given. An NQR line leaves out the hyperfine field of that order, which would split it.", "The remaining notes are on the crystal's structure and ground state.", "The gap in r²SCAN is typically 20 to 30% too narrow, by our tests.", "r²SCAN can choose the wrong magnetic order, or give one to a crystal that really has none."], "caution": "Some of these results are doubtful; see the notes after them.", "structure": {"cell": {"a": 6.509, "b": 8.681, "c": 11.936, "beta": 122.56}, "sites": [["Na", "4e", 0.0779, 0.1846, 0.1034], ["Na", "4e", 0.0845, 0.0575, 0.3903], ["Na", "4e", 0.3284, 0.7332, 0.8453], ["Gd", "4e", 0.489, 0.6153, 0.6454], ["B", "4e", 0.0825, 0.1017, 0.8631], ["B", "4e", 0.3698, 0.5696, 0.1276], ["O", "4e", 0.1184, 0.6044, 0.629], ["O", "4e", 0.1247, 0.2165, 0.7978], ["O", "4e", 0.2511, 0.5187, 0.4157], ["O", "4e", 0.2881, 0.0788, 0.6184], ["O", "4e", 0.3213, 0.655, 0.0193], ["O", "4e", 0.4976, 0.6367, 0.2527]], "relaxed_in": "r²SCAN", "starting_structure": "a measured one from the Crystallography Open Database"}, "values": {"sites": {"Na1": {"Vzz_1e21_V_per_m2": -0.76, "asymmetry": 0.53, "isotope": "23Na", "quadrupole_coupling_size_MHz": 1.9, "highest_NQR_line_MHz": 0.994}, "Na2": {"Vzz_1e21_V_per_m2": -1.87, "asymmetry": 0.6, "isotope": "23Na", "quadrupole_coupling_size_MHz": 4.71, "highest_NQR_line_MHz": 2.49}, "Na3": {"Vzz_1e21_V_per_m2": -2.06, "asymmetry": 0.07, "isotope": "23Na", "quadrupole_coupling_size_MHz": 5.18, "highest_NQR_line_MHz": 2.59}, "Gd": {"Vzz_1e21_V_per_m2": -6.57, "asymmetry": 0.47, "isotope": "155Gd", "quadrupole_coupling_size_MHz": 202, "highest_NQR_line_MHz": 105}, "B1": {"Vzz_1e21_V_per_m2": 2.61, "asymmetry": 0.12, "Vzz_axis": "at 90° to its shortest bond (to O)", "isotope": "11B", "quadrupole_coupling_size_MHz": 2.56, "highest_NQR_line_MHz": 1.28}, "B2": {"Vzz_1e21_V_per_m2": 2.63, "asymmetry": 0.08, "Vzz_axis": "at 89° to its shortest bond (to O)", "isotope": "11B", "quadrupole_coupling_size_MHz": 2.58, "highest_NQR_line_MHz": 1.29}, "O1": {"Vzz_1e21_V_per_m2": -6.69, "asymmetry": 0.57, "isotope": "17O", "quadrupole_coupling_size_MHz": 4.14, "highest_NQR_line_MHz": 1.18}, "O2": {"Vzz_1e21_V_per_m2": -5.18, "asymmetry": 0.62, "isotope": "17O", "quadrupole_coupling_size_MHz": 3.2, "highest_NQR_line_MHz": 0.903}, "O3": {"Vzz_1e21_V_per_m2": -5.36, "asymmetry": 0.77, "isotope": "17O", "quadrupole_coupling_size_MHz": 3.32, "highest_NQR_line_MHz": 0.913}, "O4": {"Vzz_1e21_V_per_m2": -4.94, "asymmetry": 0.53, "isotope": "17O", "quadrupole_coupling_size_MHz": 3.06, "highest_NQR_line_MHz": 0.874}, "O5": {"Vzz_1e21_V_per_m2": -4.49, "asymmetry": 0.89, "isotope": "17O", "quadrupole_coupling_size_MHz": 2.78, "highest_NQR_line_MHz": 0.749}, "O6": {"Vzz_1e21_V_per_m2": 4.13, "asymmetry": 0.47, "isotope": "17O", "quadrupole_coupling_size_MHz": 2.55, "highest_NQR_line_MHz": 0.737}}}, "ground_state": {"method": "r²SCAN", "program": "dft", "energy_above_hull_meV_per_atom": 0, "magnetic_order": "ferromagnetic", "kind_of_order_is_decided_in_this_method": false}, "notes_on_the_results": {"notes": ["By Löwdin's projections, B1's p orbital along the axis of Vzz holds 0.60 electrons, and the two across it 0.66 each on average; B2's p orbital along the axis of Vzz holds 0.59 electrons, and the two across it 0.65 each on average. These counts move charge from anions to cations, so they compare only between sites with like neighbours, and to about 0.03 electron. In our tests an imbalance of under 0.2 electron followed the gradient poorly.", "Where the asymmetry is near 1, Vzz's sign and axis say little.", "The remaining notes are on the crystal's structure and ground state.", "The magnetic order is undecided, since the lowest states are too close to rank with confidence."]}, "run_times": {"this_property": ["r²SCAN single point with electric field gradients (48 atoms, 72 k-points, spin-polarised): 1.8 min on 16 vCPUs (AMD EPYC).", "r²SCAN single point (48 atoms, 72 k-points, spin-polarised): 2.0 min on 16 vCPUs (AMD EPYC).", "Together these used 61 vCPU-minutes."]}}